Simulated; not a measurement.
{"formula": "CaMgPd", "space_group": "Pnma", "property": "electron–phonon coupling and superconductivity", "method": {"name": "Harmonic phonons and their coupling to the electrons by linear response in r²SCAN, without spin–orbit coupling, and then the isotropic Eliashberg equations, with an assumed μ* of 0.13, the conventional value (arXiv:cond-mat/9604124), which we take at the phonons' root mean square energy", "program": "dft", "known_error": "In our tests on 39 superconductors it gave 0.3 to 5.5 times the measured transition temperature, and typically 1.3 times, on 20 its λ was typically 1.5 times the value inferred from experiment, and a few metals that hardly superconduct, or don't, got transitions of up to 12 K."}, "notes": ["The mesh of phonons stands for a supercell 11 Å wide. The electrons' smearing of 0.4 eV, with which the phonons were calculated, can hide a weak charge-density wave. For the sums over the Fermi surface, the phonons and their coupling were interpolated onto a much denser mesh.", "A transition temperature of zero means that none was found down to 0.1 K."], "caution": "Some of these results are doubtful; see the notes after them.", "structure": {"cell": {"a": 7.339, "b": 4.309, "c": 8.48}, "sites": [["Ca", "4c", 0.0304, 0.25, 0.1758], ["Mg", "4c", 0.139, 0.25, 0.5615], ["Pd", "4c", 0.2709, 0.25, 0.8751]], "relaxed_in": "r²SCAN", "starting_structure": "a calculated one from the Materials Project"}, "values": {"electron_phonon_coupling_lambda": 0.18, "lambda_by_the_element_that_moves": {"Ca": 0.05, "Mg": 0.05, "Pd": 0.08}, "three_lowest_branches_share_of_lambda_percent": 20, "most_strongly_coupled_share_of_the_zone_that_gives_half_of_lambda_percent": 45, "superconducting_temperature_K": 0.0, "superconducting_temperature_at_other_mu_star_K": {"0.10": 0, "0.16": 0}, "superconducting_temperature_anisotropic_K": 0.0, "sommerfeld_coefficient_with_phonon_enhancement_mJ_per_K2_per_mol_of_formula_units": 3.4, "states_of_both_spins_at_fermi_level_per_eV_per_atom": 0.4, "plasma_energy_eV": 4.6, "root_mean_square_fermi_speed_1e6_m_per_s": 0.67, "coupling_weighted_logarithmic_mean_phonon_energy_meV": 14, "coupling_weighted_root_mean_square_phonon_energy_meV": 19, "lambda_times_mean_square_phonon_energy_meV2": 64, "phonon_energy_below_which_half_of_lambda_lies_meV": 15, "highest_phonon_energy_meV": 32}, "ground_state": {"method": "r²SCAN", "program": "dft", "energy_above_hull_meV_per_atom": 0, "magnetic_order": "none"}, "notes_on_the_results": {"notes": ["With an eighth of the points on the mesh for the Fermi surface, λ comes out within 1%. The full mesh's density of states is within 3% of the converged one. The phonons' own mesh wasn't refined. At q = (0, 0, 0.5), q = (0, 0.5, 0.5), q = (0.5, 0, 0), q = (0.5, 0, 0.5), q = (0.5, 0.5, 0) and q = (0.5, 0.5, 0.5) in the reciprocal axes of the cell that is given, where a distortion would double the primitive cell, the phonons are merely interpolated, so an instability there could be missed."]}, "run_times": {"this_property": ["r²SCAN single point, 2 runs (12 atoms): 8 s (32 k-points) and 24 s (320 k-points) on 4 vCPUs (AMD EPYC).", "r²SCAN relaxation (12 atoms, 144 k-points, 4 steps): 11 s on 16 vCPUs (AMD EPYC).", "r²SCAN DFPT electron–phonon coupling with its ground state, Boltzmann resistivity and Eliashberg equations (12 atoms, 108 k-points, 4-point q-mesh, 2,048-point fine k- and q-mesh): 74 min on 60 vCPUs (Intel Xeon).", "Together these used 74 vCPU-hours."]}}